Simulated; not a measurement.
{"title": "On ZnF₂(110), GaCl₃ hands one Cl to one Zn atom, and leaves with one of the surface's halogen atoms", "sort": "barrier of a ligand exchange", "process": "A model of a step in thermal atomic layer etching. Materials and reagents are varied systematically, so this pair needn't be a known or workable etch.", "equation": "F* + GaCl₃ → Cl* + GaFCl₂", "notation": "A star marks what is bound to the surface. Each gas is the one written molecule, though some would condense or form dimers, as those of Al and Ga do strongly.", "surface": "ZnF₂(110). The reacting atom is one of the top Zn atoms, chosen for its low coordination. It starts with 5 F as neighbours, of which no F is terminal. Only paths that hand the ligand to that atom were searched.", "series": [{"series": "On fluorides and fluorinated surfaces, GaCl₃ hands one Cl to a metal atom, and leaves with one of the surface's halogen atoms", "what_changes": "the surface", "here": "ZnF₂(110)"}, {"series": "On the (110) face of a rutile difluoride, GaCl₃ hands one Cl to a metal atom, and leaves with one of the surface's halogen atoms", "what_changes": "the compound", "here": "ZnF₂"}, {"series": "On ZnF₂(110), a reagent hands one Cl to one Zn atom, and leaves with one of the surface's halogen atoms", "what_changes": "the reagent", "here": "GaCl₃"}, {"series": "On ZnF₂(110), MCl₃ hands one Cl to one Zn atom, and leaves with one of the surface's halogen atoms", "what_changes": "the central atom M", "here": "Ga"}, {"series": "On ZnF₂(110), GaL₃ hands one L to one Zn atom, and leaves with one of the surface's halogen atoms", "what_changes": "the ligand L", "here": "Cl"}], "method": {"slab": "The slab was cut from the crystal, at r²SCAN+rVV10's lattice, as a stoichiometric and nonpolar one whose ending the learned potential PET-MAD chose. Both its sides were relaxed in r²SCAN+rVV10 before its lowest atoms were held. For this record DFT relaxed all but the 40 held atoms of the slab's 144 (Zn₄₈F₉₆), in a periodic cell of 13.24 by 14.13 Å at 62° (1.65 nm²) that is 25 Å high.", "dft": "Plane-wave PAW DFT, with a cutoff of 570 eV (around which the plane waves fade out), the Γ point alone, Gaussian smearing of 0.02 eV and a dipole correction. Each gas is one molecule in a box, at the same cutoff. Structures were converged on r²SCAN+rVV10's own forces, to 0.03 eV/Å unless a doubt says otherwise, by our optimiser, in which a learned potential only chooses the next point. Each energy is then a single point with a search for lower electronic states, magnetic ones included. The values in HSE06-D3(BJ), rev-vdW-DF2, RPBE and ωB97M-V are such single points on r²SCAN+rVV10's structures, and not those methods' own minima or saddles. RPBE has no dispersion term, so can put a state that dispersion binds, as it does a large adsorbed molecule, far too high.", "search": "Paths were searched with the potential PET-MAD (PET-MAD-S 1.6, learned from r²SCAN without spin), with D3(BJ) added. From 48 choices of reacting atoms it relaxed 228 poses with the bonds half made, tried to climb from 40 of them to saddles, and drove the bonds from 20 other starts, and found 26 paths, repeats included. The choices were of these sorts: Ga goes to a bridging F that isn't bonded to that Zn atom; Ga goes to a bridging F of the same Zn atom. 4 of the lowest paths were then tried in DFT. The record gives one that runs downhill from the gas if there is one, and otherwise the lowest, preferring those without side reactions. A lower path, or another reaction altogether, may exist. Any barrier between the gas and the path's start wasn't searched for in DFT. Where a path's products lie above its saddle, it was ranked mostly by their energy in the potential. The potential also searched for deeper bound states, from about 30 starts in which the ligand had already passed.", "zero_point_terms": "They are harmonic, from the vibrations of 20 atoms at and around the reacting bonds, with all the others held."}, "known_errors": ["This sort missed our check against the temperatures at which chlorosilanes begin to exchange Cl for F on fluoride powders, which tests only an order. Over 14 cases, the path's highest point over the free reagent in r²SCAN+rVV10 put 16 of 22 like pairs (73%) in the measured order, where the mark was 75% and chance gives 50%. No other reagent or sort of surface was tested. Si(CH₃)₄, which doesn't react, lay above SiCl₄ on 5 of the 5 fluorides that have both values, where the mark was 5 of 6. No single step's measured barrier was found.", "A search with twice the effort and another seed led DFT to a highest saddle or a product over 0.1 eV lower in 8 of 28 repeated cases (by up to 1.19 eV), and to another sort of outcome in 3. On bare oxides alone, it found a lower one in 4 of 7. A finer k-mesh changed 14 cases' energies by 0.003 eV on average (0.4% of their mean size), and by at most 0.01.", "Molecules and crystals passed our check of the changes between like cases, against measured or tabulated enthalpies, which include the vibrations that these energies lack. r²SCAN+rVV10's mean errors, with their shares of the enthalpies' mean size, were 0.17 eV (5%) for 19 sublimations of halides, 0.10 eV (9%) for 13 gaseous dimers and adducts, 0.31 eV (33%) for 9 gas reactions that each exchange two to four F for Cl (half of it from InF₃ alone) and 0.33 eV (35%) for 4 reactions that form gaseous acetylacetonates. In the first two groups its values mostly lie above the enthalpies. On r²SCAN+rVV10's structures the four shares were 4, 8, 50 and 52% in HSE06-D3(BJ); 11, 10, 39 and 46% in rev-vdW-DF2; 43, 42, 41 and 53% in RPBE; 4, 5, 35 and 24% in ωB97M-V.", "Energies are electronic ones, extrapolated to no smearing, with no zero-point, thermal or entropy terms and no spin–orbit coupling. They hold for this slab and coverage, and the slab's size wasn't varied for this case."], "reacting_bonds": {"site_and_mechanism": "Ga goes to a bridging F that isn't bonded to that Zn atom", "bonds_to_form": ["Cl148–Zn43", "Ga145–F130"], "bonds_to_break": ["Ga145–Cl148"], "bonds_free_to_break_or_stay": ["F130–Zn22", "F130–Zn24"]}, "outcome": "No saddle was found on this path. The atoms were dragged into the product's bonding, and fell out of it when they were let go. So as far as it was followed, this path needs only the rise to the products apart. The rest of the way to the gas wasn't calculated. Off this path, a larger rise is the leaving molecule's desorption (with any later settling of the surface), after the exchange, from the most strongly bound state that a separate search found.", "values": [{"quantity": "rise with no saddle", "definition": "The energy of the products apart less that of the adsorbed complex. r²SCAN+rVV10 found no saddle on the way. The other methods didn't test for one.", "eV": {"HSE06-D3(BJ)": 2.04, "rev-vdW-DF2": 1.68, "RPBE": 0.55, "ωB97M-V": 2.11}, "zero_point_term_to_add_eV": {"r²SCAN+rVV10": -0.05}}, {"quantity": "adsorption energy", "definition": "The energy of the adsorbed complex less that of the reactants apart. It's negative where the gas binds. That state is a chemically bound adduct, with Ga145–F131 formed. Only places near the reacting sites were searched.", "eV": {"r²SCAN+rVV10": -2.16, "HSE06-D3(BJ)": -1.91, "rev-vdW-DF2": -1.63, "RPBE": -0.3, "ωB97M-V": -2.04}, "agreement": "The slab's 4 methods with dispersion agree on the sign, and span 0.53 eV, or 25% of r²SCAN+rVV10's value. RPBE, without dispersion, has the same sign as r²SCAN+rVV10.", "zero_point_term_to_add_eV": {"r²SCAN+rVV10": 0.04}}, {"quantity": "reaction energy", "definition": "The energy of the products apart less that of the reactants apart. It's negative where the step releases energy. The surface after was relaxed from this path's end, and may not be in its lowest form.", "eV": {"r²SCAN+rVV10": 0.1, "HSE06-D3(BJ)": 0.13, "rev-vdW-DF2": 0.05, "RPBE": 0.25, "ωB97M-V": 0.07}, "agreement": "The slab's 4 methods with dispersion agree on the sign, and span 0.08 eV. RPBE, without dispersion, has the same sign as r²SCAN+rVV10.", "zero_point_term_to_add_eV": {"r²SCAN+rVV10": -0.01}}, {"quantity": "energy of the deepest bound state that a separate search found", "definition": "From the reactants apart. The potential proposed it, and DFT relaxed it. The way into it wasn't calculated. In it the exchange is done, and the molecule that is to leave is still adsorbed. It has the bonds Zn22–Cl148 2.35, Zn24–Cl148 2.26, Zn44–F130 1.97, Zn46–Cl146 2.32, F130–Ga145 1.87, F131–Ga145 2.00, F132–Ga145 2.01, Ga145–Cl146 2.29 and Ga145–Cl147 2.11 Å.", "eV": {"r²SCAN+rVV10": -2.45, "HSE06-D3(BJ)": -2.16, "rev-vdW-DF2": -1.84, "RPBE": -0.45, "ωB97M-V": -2.31}, "agreement": "The slab's 4 methods with dispersion agree on the sign, and span 0.61 eV, or 25% of r²SCAN+rVV10's value. RPBE, without dispersion, has the same sign as r²SCAN+rVV10."}, {"quantity": "rise from that state", "definition": "The energy of the leaving gas and the surface after the step, less that state's. It is the leaving molecule's desorption (with any later settling of the surface), after the exchange, from the most strongly bound state that a separate search found. It matters only if the molecule reaches that state. The other values count from the path's own states.", "eV": {"r²SCAN+rVV10": 2.55, "HSE06-D3(BJ)": 2.28, "rev-vdW-DF2": 1.89, "RPBE": 0.7, "ωB97M-V": 2.38}, "agreement": "The slab's 4 methods with dispersion span 0.66 eV, or 26% of r²SCAN+rVV10's value."}], "notes": ["DFT also converged a saddle of a proposed path, at -1.55 eV from the reactants apart, which isn't on the path that is given."], "states": {"about": "All of these are r²SCAN+rVV10's, unless a key names another method. An atom's number is its place in the cell, and a bonded neighbour is any atom within about 1.3 times the sum of the covalent radii, which at a saddle can be a mere contact. Energies count from the surface before the step, with any arriving gas far away. A slab's gap and edges are those of the whole thin slab at its k-points, surface states and underside included, so they aren't the material's own. Where a molecule has no bound empty level, its LUMO is a state of its box. The dipole is the whole cell's, and is positive where its positive end is on top.", "in_order": [{"state": "the surface before the step", "is": "a minimum", "lengths_Å": {"F130–Zn22": 1.93, "F130–Zn24": 1.93}, "bonded_neighbours_Å": {"Zn22": "F129 1.93, F130 1.93, F97 2.08, F96 2.09, F98 2.12, F95 2.12", "Zn24": "F131 1.93, F130 1.93, F100 2.08, F99 2.09, F98 2.12, F101 2.12", "Zn43": "F87 1.96, F100 2.00, F97 2.00, F120 2.00, F123 2.00", "F130": "Zn24 1.93, Zn22 1.93"}, "bader_charges_e": {"Zn22": 1.52, "Zn24": 1.52, "Zn43": 1.52, "F130": -0.75}, "gap_eV": {"r²SCAN+rVV10": 3.8, "HSE06-D3(BJ)": 5.56}, "band_edges_from_the_vacuum_eV": {"r²SCAN+rVV10": {"highest_filled": -8.33, "lowest_empty": -4.53}, "HSE06-D3(BJ)": {"highest_filled": -9.63, "lowest_empty": -4.06}}, "dipole_e_Å": -0.01}, {"state": "the arriving gas", "is": "a molecule of GaCl₃", "lengths_Å": {"Ga145–Cl148": 2.1}, "bonded_neighbours_Å": {"Ga145": "Cl148 2.10, Cl147 2.10, Cl146 2.10", "Cl148": "Ga145 2.10"}, "bader_charges_e": {"Ga145": 1.61, "Cl148": -0.54}, "homo_lumo_gap_eV": {"r²SCAN+rVV10": 5.66, "HSE06-D3(BJ)": 6.6}}, {"state": "the adsorbed complex", "is": "a minimum off the path, the lowest that was found with the gas whole, which may lie at another site", "energy_eV": -2.16, "lengths_Å": {"Ga145–Cl148": 2.3, "Ga145–F131": 2.01, "Ga145–F130": 2.01}, "bonded_neighbours_Å": {"F130": "Ga145 2.01, Zn24 2.05, Zn22 2.18", "F131": "Ga145 2.01, Zn24 2.05, Zn26 2.18", "Ga145": "F131 2.01, F130 2.01, Cl147 2.12, Cl146 2.30, Cl148 2.30", "Cl148": "Ga145 2.30, Zn43 2.33"}, "bader_charges_e": {"F130": -0.77, "F131": -0.77, "Ga145": 1.83, "Cl148": -0.56, "sum over the atoms from the gas": 0.14}, "gap_eV": {"r²SCAN+rVV10": 3.56, "HSE06-D3(BJ)": 4.69}, "dipole_e_Å": -0.29, "other_bonds_since_the_reactants": "Zn44–Cl146 and F131–Ga145 formed"}, {"state": "the path's start", "is": "a minimum", "energy_eV": -1.75, "lengths_Å": {"Cl148–Zn43": 2.36, "Ga145–F130": 1.92, "F130–Zn22": 2.15, "F130–Zn24": 2.13}}, {"state": "the path's end", "is": "no minimum, but the point to which the atoms were dragged", "energy_eV": -0.05, "lengths_Å": {"Cl148–Zn43": 2.46, "Ga145–F130": 1.73, "Ga145–Cl148": 3.75, "F130–Zn22": 4.4, "F130–Zn24": 4.36}, "other_bonds_since_the_reactants": "Zn22–Cl148 and Zn24–Cl148 formed"}, {"state": "the surface after the step", "is": "a minimum", "lengths_Å": {"Cl148–Zn43": 2.53}, "bonded_neighbours_Å": {"Zn22": "F129 1.92, F97 2.04, F98 2.07, F95 2.08, F96 2.09, Cl148 2.44", "Zn24": "F131 1.92, F100 2.04, F98 2.07, F101 2.08, F99 2.09, Cl148 2.44", "Zn43": "F87 2.03, F100 2.07, F97 2.07, F123 2.07, F120 2.07, Cl148 2.53", "Cl148": "Zn22 2.44, Zn24 2.44, Zn43 2.53"}, "bader_charges_e": {"Zn22": 1.48, "Zn24": 1.48, "Zn43": 1.48, "Cl148": -0.6}, "gap_eV": {"r²SCAN+rVV10": 3.8, "HSE06-D3(BJ)": 5.44}, "band_edges_from_the_vacuum_eV": {"r²SCAN+rVV10": {"highest_filled": -8.27, "lowest_empty": -4.47}, "HSE06-D3(BJ)": {"highest_filled": -9.43, "lowest_empty": -4.0}}, "dipole_e_Å": 0.06, "other_bonds_since_the_reactants": "Zn22–Cl148 and Zn24–Cl148 formed"}, {"state": "the leaving gas", "is": "a molecule of GaCl₂F", "lengths_Å": {"Ga145–F130": 1.73}, "bonded_neighbours_Å": {"F130": "Ga145 1.73", "Ga145": "F130 1.73, Cl147 2.09, Cl146 2.09"}, "bader_charges_e": {"F130": -0.7, "Ga145": 1.76}, "homo_lumo_gap_eV": {"r²SCAN+rVV10": 5.87, "HSE06-D3(BJ)": 6.82}}]}, "structures": {"about": "Positions in Å of the reacting groups and the atoms that hold them, with the vacuum along +z. The minima and saddles are r²SCAN+rVV10's. The slab is periodic in its plane, so two bonded atoms may be printed a cell apart.", "the path's start": "Zn22 13.29 4.62 13.87; Zn24 13.29 7.87 13.87; Zn43 9.97 6.23 13.99; F87 9.87 6.25 11.95; F95 13.43 3.07 12.52; F96 15.33 4.71 14.11; F97 11.27 4.64 13.75; F98 13.40 6.25 12.64; F99 15.34 7.77 14.10; F100 11.26 7.84 13.84; F101 13.40 9.42 12.51; F120 8.73 4.62 13.94; F123 8.75 7.86 14.02; F129 13.20 3.14 15.08; F130 13.09 6.26 15.25; F131 13.27 9.37 15.06; Ga145 12.27 6.27 16.98; Cl146 12.51 8.20 17.80; Cl147 13.03 4.57 17.97; Cl148 10.13 6.00 16.34", "the surface after the step": "Zn22 13.25 4.61 13.90; Zn24 13.25 7.87 13.90; Zn43 10.29 6.24 13.88; F87 9.84 6.24 11.90; F95 13.51 3.06 12.53; F96 15.33 4.73 14.15; F97 11.28 4.48 13.42; F98 13.44 6.24 12.63; F99 15.33 7.75 14.15; F100 11.27 8.00 13.42; F101 13.51 9.42 12.53; F120 8.91 4.74 14.20; F123 8.91 7.75 14.20; F129 13.21 3.11 15.09; F131 13.21 9.38 15.09; Cl148 12.30 6.24 15.44", "the deeper bound state": "Zn22 13.27 4.65 14.02; Zn24 13.26 7.80 14.00; Zn43 9.99 6.22 13.79; Zn44 10.00 9.35 13.93; Zn46 9.96 12.50 13.95; F87 9.79 6.22 11.83; F95 13.36 3.13 12.55; F96 15.36 4.70 14.10; F97 11.20 4.65 13.81; F98 13.41 6.21 12.62; F99 15.34 7.87 14.11; F100 11.27 7.76 13.68; F101 13.45 9.23 12.53; F120 8.76 4.66 14.15; F123 8.78 7.74 14.10; F129 13.16 3.08 15.12; F130 10.67 9.58 15.77; F131 13.12 9.64 15.08; F132 13.06 12.20 15.12; Ga145 11.97 10.87 16.15; Cl146 10.35 12.47 16.24; Cl147 12.89 10.66 18.04; Cl148 13.13 6.30 15.69"}, "run_times": ["search for a molecule's low forms with the learned potential OrbMol-v2, 2 runs (4 atoms): 10 to 20 s each on 8 vCPUs (AMD EPYC, Intel Xeon).", "search for the step's paths with the learned potential PET-MAD and D3(BJ) (148 atoms): 3,567 s on 16 vCPUs (AMD EPYC).", "r²SCAN+rVV10 relaxation, with the learned potential PET-MAD choosing the steps, 13 runs (144 to 148 atoms): 40 to 242 s each on 16 vCPUs (AMD EPYC, Intel Xeon).", "r²SCAN+rVV10 single point, with a search for lower electronic states, 15 runs (144 to 148 atoms): 62 to 180 s each on 16 vCPUs (AMD EPYC, Intel Xeon, Intel Xeon 6975P-C).", "r²SCAN+rVV10 relaxation of a molecule in the DFT code, with the learned potential PET-MAD choosing the steps, 3 runs (4 atoms): 35 to 47 s each on 8 vCPUs (AMD EPYC, Intel Xeon).", "r²SCAN+rVV10 single point of a molecule in the DFT code, with a search for lower electronic states, 5 runs (4 atoms): 28 to 58 s each on 8 vCPUs (AMD EPYC, AMD EPYC 9755, Intel Xeon).", "r²SCAN+rVV10 search for saddles and their ends in the DFT code, with the learned potential PET-MAD choosing the steps (148 atoms): 3,730 s on 16 vCPUs (Intel Xeon).", "rev-vdW-DF2 single point of a molecule in the DFT code, with a search for lower electronic states, 4 runs (4 atoms): 16 to 26 s each on 8 vCPUs (AMD EPYC, Intel Xeon).", "RPBE single point of a molecule in the DFT code, with a search for lower electronic states, 4 runs (4 atoms): 12 to 33 s each on 8 vCPUs (AMD EPYC, Intel Xeon).", "HSE06-D3(BJ) single point of a molecule in the DFT code, with a search for lower electronic states, 4 runs (4 atoms): 27 to 70 s each on 8 vCPUs (AMD EPYC, Intel Xeon).", "ωB97M-V single point of a molecule in the DFT code, with a search for lower electronic states, 4 runs (4 atoms): 42 to 69 s each on 8 vCPUs (AMD EPYC, Intel Xeon).", "rev-vdW-DF2 single point, with a search for lower electronic states, 4 runs (144 to 148 atoms): 43 to 74 s each on 16 vCPUs (AMD EPYC).", "RPBE single point, with a search for lower electronic states, 4 runs (144 to 148 atoms): 31 to 52 s each on 16 vCPUs (AMD EPYC).", "HSE06-D3(BJ) single point, with a search for lower electronic states, 3 runs (144 atoms): 15 to 18 s each on one H200.", "ωB97M-V single point, with a search for lower electronic states, 3 runs (144 to 148 atoms): 37 to 46 s each on one H100.", "rev-vdW-DF2 single points on 2 structures in the DFT code, with a search for lower electronic states (148 atoms): 247 s on 16 vCPUs (Intel Xeon).", "RPBE single points on 2 structures in the DFT code, with a search for lower electronic states (148 atoms): 175 s on 16 vCPUs (Intel Xeon).", "HSE06-D3(BJ) single points on 2 structures in the DFT code, with a search for lower electronic states (148 atoms): 40 s on one H100.", "ωB97M-V single points on 2 structures in the DFT code, with a search for lower electronic states (148 atoms): 87 s on one H100.", "r²SCAN+rVV10 force constants by finite differences in the DFT code, 3 runs (144 to 148 atoms): 994 to 1,706 s each on 16 vCPUs (AMD EPYC, Intel Xeon).", "r²SCAN+rVV10 force constants by finite differences in the DFT code, 2 runs (4 atoms): 115 to 254 s each on 8 vCPUs (AMD EPYC, Intel Xeon).", "search for bound states with the learned potential PET-MAD and D3(BJ) (148 atoms): 263 s on 16 vCPUs (Intel Xeon).", "HSE06-D3(BJ) single point, with a search for lower electronic states (148 atoms): 18 s on one H100.", "ωB97M-V single point, with a search for lower electronic states (144 atoms): 44 s on one H200.", "search for low forms with the learned potential PET-MAD and D3(BJ) (144 atoms): 1,253 s on 16 vCPUs (Intel Xeon).", "r²SCAN+rVV10 relaxation of a molecule in the DFT code, with the learned potential OrbMol-v2 choosing the steps, 2 runs (4 atoms): 14 to 19 s each on 16 vCPUs (AMD EPYC)."]}